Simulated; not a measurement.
{"formula": "CoPd12Au3", "space_group": "P4/mmm", "property": "relaxed structure and formation energy", "method": {"name": "r²SCAN", "program": "dft", "known_error": "On magnetic metals in our tests, it missed measured formation enthalpies by 0.08 eV per atom and volumes by 2% on average. Its competing phases and elements may have used any of our builds. Put on one zero, their energies agreed within 0.13 meV per atom in nine of ten, but about one magnetic run in fifty ended in another state."}, "notes": ["A learned potential took the relaxation's first steps, and DFT finished it. No distortion of lower symmetry was looked for, except any that an order of spins or orbitals brings, so the crystal may be unstable against one.", "The values with spin–orbit coupling rest on a further run, with no atom moved and the spins started along c. All the others leave it out.", "The hull is built from a list of measured and predicted phases of these elements, in the same method. Most of those were relaxed by a learned potential and then loosely by DFT, which in a few left the potential's cell as it was.", "In our tests the cohesive energies of 22 transition metals missed by 0.4 eV per atom on average, and a compound carries its elements' errors in proportion.", "The states at the Fermi level are averaged over about 0.1 eV.", "A label such as Pd1 counts that element's sites, in the structure's order.", "The formation energy is relative to ferromagnetic fcc Co (lower in r²SCAN than its usual form), fcc Pd (ferromagnetic in r²SCAN, unlike the real metal; the moments lower that metal by about 10 meV per Pd atom) and fcc Au.", "Our list of phases has no other structure of this formula, so none was compared.", "r²SCAN puts the magnetic metals Cr, Fe and Co too low in energy beside many of their compounds, so one that has been made can seem unstable, most of all where that element is among its competing phases. In our tests, the formation energies of CoSb, Co₂P, Zr₂Co, HfCo₂, FeGe, FeSi and Cr₃Si lay about 0.1 to 0.2 eV per atom above measured ones, but those of Pt's alloys with Cr or Fe (CrPt₃, FePt, FePt₃ and Fe₃Pt) lay about as far below.", "r²SCAN can give a metal moments that are too large, or that the real one lacks, and can choose the wrong order."], "caution": "Some of these results are doubtful; see the notes after them.", "structure": {"cell": {"a": 3.931, "c": 15.779}, "sites": [["Co", "1a", 0, 0, 0], ["Pd", "1c", 0.5, 0.5, 0], ["Pd", "1d", 0.5, 0.5, 0.5], ["Pd", "2h", 0.5, 0.5, 0.2451], ["Pd", "4i", 0, 0.5, 0.1173], ["Pd", "4i", 0, 0.5, 0.3729], ["Au", "1b", 0, 0, 0.5], ["Au", "2g", 0, 0, 0.2457]], "relaxed_in": "r²SCAN", "before_relaxation": {"source": "a calculated one from the Alexandria database", "space_group": "P4/mmm", "cell": {"a": 3.973, "c": 15.842}, "sites": [["Co", "1a", 0, 0, 0], ["Pd", "1c", 0.5, 0.5, 0], ["Pd", "1d", 0.5, 0.5, 0.5], ["Pd", "2h", 0.5, 0.5, 0.2445], ["Pd", "4i", 0, 0.5, 0.1163], ["Pd", "4i", 0, 0.5, 0.3724], ["Au", "1b", 0, 0, 0.5], ["Au", "2g", 0, 0, 0.2447]]}}, "values": {"formation_energy_eV_per_atom": -0.044, "energy_above_hull_meV_per_atom": 9, "cohesive_energy_eV_per_atom": 4.06, "band_gap_eV": 0.0, "states_at_fermi_level_per_eV_per_atom": 0.96, "unenhanced_sommerfeld_coefficient_mJ_per_K2_per_mol_of_atoms": 2.26, "density_g_per_cm3": 13.12, "volume_Å3_per_atom": 15.24, "magnetic_order": "ferromagnetic", "kind_of_order_is_decided_in_this_method": false, "net_moment_μB_per_formula_unit": 5.36, "formation_energy_with_spin_orbit_eV_per_atom": -0.049, "band_gap_with_spin_orbit_eV": 0.0, "states_at_fermi_level_with_spin_orbit_per_eV_per_atom": 1.01, "dimensions_of_bonding": 3, "is_polar": false, "nearest_neighbours_Å": {"Co–Pd": 2.7, "Pd–Pd": 2.7, "Pd–Au": 2.78}, "neighbours": {"Co": "12 Pd (8 at 2.70 and 4 at 2.78 Å) [cuboctahedron]", "Pd1": "8 Pd at 2.70 Å and 4 Co at 2.78 Å [cuboctahedron]", "Pd2 and Pd3": "4 Au at 2.78 Å and 8 Pd at 2.81 to 2.82 Å [cuboctahedron]", "Pd4": "2 Co at 2.70 Å, 8 Pd (2 at 2.70, 4 at 2.78 and 2 at 2.82 Å) and 2 Au at 2.82 Å [cuboctahedron]", "Pd5": "8 Pd (4 at 2.78, 2 at 2.81 and 2 at 2.82 Å) and 4 Au at 2.81 Å [cuboctahedron]", "Au1 and Au2": "12 Pd at 2.78 to 2.82 Å [cuboctahedron]"}, "shortest_distances_of_other_pairs_Å": {"Co–Au": 3.88, "Co–Co": 3.93, "Au–Au": 3.93}, "lowest_mixture_of_other_formulas": [{"formula": "CoPd8", "space_group": "I4/mmm", "share_of_atoms": 0.562, "formation_energy_eV_per_atom": -0.021, "structure_is_from": "OQMD"}, {"formula": "PdAu", "space_group": "I4_1/amd", "share_of_atoms": 0.312, "formation_energy_eV_per_atom": -0.111, "structure_is_from": "our own calculations"}, {"formula": "Pd3Au", "space_group": "Pm-3m", "share_of_atoms": 0.125, "formation_energy_eV_per_atom": -0.055, "structure_is_from": "the Materials Project"}], "energy_above_that_mixture_meV_per_atom": 9}, "notes_on_the_results": {"notes": ["The magnetic order is undecided, since the states that were compared may fill their orbitals differently."]}, "run_times": {"relaxation_and_ground_state": ["The learned potential PET-OMat, first guess at the structure, which DFT may not use (16 atoms): 9 s on 4 vCPUs (Intel Xeon).", "r²SCAN single point, 3 runs (16 atoms): from 24 s (32 k-points, spin-polarised) to 59 s (196 k-points, spin-polarised, light settings) on 4 vCPUs (Intel Xeon), summing to 1.9 min.", "r²SCAN single point, 10 runs (spin-polarised): from 12 s (16 atoms, 243 k-points, light settings) to 2.9 min (32 atoms, 128 k-points, light settings) on 16 vCPUs, summing to 7.5 min.", "r²SCAN relaxation, 3 runs (spin-polarised): from 46 s (16 atoms, 864 k-points, 6 steps) to 1.9 min (32 atoms, 324 k-points, 4 steps) on 16 vCPUs, summing to 3.6 min.", "r²SCAN single point (16 atoms, 243 k-points, spin-polarised, light settings): 28 s on 16 vCPUs (AMD EPYC).", "r²SCAN single point (32 atoms, 324 k-points, spin-polarised): 18 min on 32 vCPUs (Intel Xeon).", "r²SCAN relaxation (32 atoms, 324 k-points, spin-polarised, 5 steps): 81 min on 32 vCPUs (Intel Xeon).", "r²SCAN single point with band energies (16 atoms, 864 k-points, bands at 111 k-points, spin-polarised): 87 s on 16 vCPUs (Intel Xeon).", "r²SCAN single point with density of states (16 atoms, 98 k-points, 784-point k-mesh for the density of states, spin-polarised): 64 s on 16 vCPUs (Intel Xeon).", "r²SCAN+SOC single point with density of states (16 atoms, 98 k-points, 784-point k-mesh for the density of states): 62 s on 16 vCPUs (AMD EPYC).", "Together these used 57 vCPU-hours."]}}